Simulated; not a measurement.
{"formula": "La2Ga3Al2", "space_group": "Cmcm", "property": "optical response and colour of a metal", "method": {"name": "r²SCAN", "program": "dft", "known_error": "In our tests on 21 metals, its reflectance near 633 nm missed the measured one by 4 percentage points in the median, but by 19 to 28 in copper, TiN and AuAl₂, and in an earlier test by 38 in VN."}, "notes": ["The spectrum is that of independent particles, without local fields or spin–orbit coupling. The free electrons' damping isn't calculated, but taken as 0.1 eV. The transitions between bands are smeared by 0.1 eV, and their lifetimes, which would smooth peaks and dips, are left out.", "A reflectance is a flat surface's at normal incidence, and the colour is that of its mirror reflection in daylight. They and ε are means over polarisations. The film is free-standing and has that mean ε, and the sunlight is AM1.5G. The sphere is far smaller than the wavelength, and a value for a range is a mean over photon energy.", "r²SCAN misplaces the f levels of La, so the transitions from or to them are unreliable.", "The lowest plasmon is taken as the first energy at which ε₁ rises through zero with an ε₂ under 2, or under 5 if that zero is sharp. The strongest peak of energy loss can lie far higher. Over 8 eV ε₁ often grazes zero, so the plasmon can be many eV wide, and another zero could have counted. Its energy hasn't been tested against measurement."], "structure": {"cell": {"a": 4.483, "b": 19.412, "c": 7.274}, "sites": [["La", "4c", 0, 0.0528, 0.25], ["La", "4c", 0, 0.8381, 0.25], ["Ga", "4c", 0, 0.2202, 0.25], ["Ga", "8f", 0, 0.4437, 0.0791], ["Al", "8f", 0, 0.3269, 0.5698]], "relaxed_in": "r²SCAN", "starting_structure": "a calculated one from the Alexandria database"}, "values": {"unscreened_plasma_energy_of_free_electrons_eV": 3.05, "least_unscreened_plasma_energy_over_polarisations_eV": 2.73, "polarisation_of_plasmon_and_onset": "along c", "lowest_plasmon_eV": 13.31, "interband_onset_eV": null, "reflectance_percent": {"450 nm": 58, "550 nm": 59, "633 nm": 60, "650 nm": 60}, "permittivity_at_633_nm": {"ε1": -2.6, "ε2": 27}, "interband_ε2": {"0.5 eV": 69, "0.75 eV": 49, "1 eV": 36, "1.25 eV": 32, "1.5 eV": 29, "2 eV": 25, "3 eV": 16, "5 eV": 7.1}, "plasmonic_quality_−ε1/ε2_at_633_nm": 0.1, "colour_CIELAB": {"L*": 81, "a*": -1, "b*": 1, "C*": 1}, "sunlight_absorbed_by_an_opaque_piece_percent": 40, "daylight_through_a_10_nm_film_percent": 18, "width_of_hyperbolic_range_eV": 0.0, "absorption_of_a_small_sphere_in_water_um2_per_um3": {"400 to 700 nm": 13, "700 to 1350 nm": 4.5}, "mean_interband_ε2_from_800_to_2500_nm": 40}, "ground_state": {"method": "r²SCAN", "program": "dft", "energy_above_hull_meV_per_atom": 91, "magnetic_order": "none"}, "notes_on_the_results": {"notes": ["The free electrons' plasma energy is 3.05 eV (2.8 along a, 2.7 along b and 3.5 along c). The plasmon is given for light polarised along c, where the crystal conducts best. That polarisation's ε₁ first rises through zero at 1.07 eV, but with an ε₂ of 28 that is too damped to count as a plasmon. The lowest zero that is sharp, or has little loss, is the plasmon at 13.31 eV.", "For light polarised along c, the ε₂ of the transitions between bands is already over 1 at 0.3 eV, the lowest energy that is looked at, so no onset is given. A clear window, in which it stays under 1 just above the plasmon, is looked for only where the plasmon lies under 5 eV.", "At 633 nm, by axis, ε is 5.3 + 22i along a, −9.5 + 26i along b and −3.7 + 32i along c. Depending on the polarisation, it reflects 52% along a, 65% along b and 63% along c, a contrast of 14 points by the unrounded values.", "The absorption of a small sphere of it in water has no strong, clear peak between 0.5 and 5 eV, but rises to 75 μm² per μm³ by 5 eV. The sphere's plasmon needs ε₁ near −3.5 and a small ε₂.", "From 0.53 eV to 1.41 eV, ε₁ is negative for one polarisation and positive for another, and that is the widest of several such stretches. But to count as hyperbolic it has to be larger in size than ε₂ in both, and no such range is 0.05 eV wide. Within that stretch it comes nearest at 0.69 eV, where ε is 1.8 + 49i along a, 10 + 60i along b and −19 + 51i along c."]}, "run_times": {"this_property": ["r²SCAN single point with independent-particle optics (14 atoms, 200 k-points, 100-point k-mesh for the optics, 205 bands, k·p interpolation between the k-points): 2.3 min on 4 vCPUs (AMD EPYC)."]}}